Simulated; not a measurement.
{"formula": "Hf3SiO8", "space_group": "I-42m", "property": "point defect", "of": {"defect": "O vacancy", "site": ["O", "8i", 0.2026, 0.2026, 0.4162]}, "method": {"name": "r²SCAN supercell at one k-point, searched from several starting structures in PBEsol, corrected for its size, and set against HSE06's band edges", "program": "VASP 6.6.1, with our DFT code for the band edges and the permittivity, and pydefect 0.10.1 for the correction", "known_error": "Seven anion vacancies' levels were 0.6 eV from measured ones on average; formation energies were 0.5 eV off for Schottky and Frenkel pairs, nearly all in halides, and a like calculation of neutral oxygen vacancies was 0.8 eV off."}, "notes": ["The remaining notes are on the crystal's structure and ground state.", "The gap in r²SCAN is typically 20 to 30% too narrow, by our tests."], "caution": "Some of these results are doubtful; see the notes after them.", "structure": {"cell": {"a": 4.934, "c": 10.405}, "sites": [["Hf", "2a", 0, 0, 0], ["Hf", "4d", 0, 0.5, 0.25], ["Si", "2b", 0, 0, 0.5], ["O", "8i", 0.19, 0.19, 0.1614], ["O", "8i", 0.2026, 0.2026, 0.4162]], "relaxed_in": "r²SCAN", "starting_structure": "an ordered model of a disordered alloy, made by putting other elements into a structure from the Materials Project or the Crystallography Open Database and relaxing it with the learned potential PET-OMat"}, "values": {"host_band_gap_eV": 6.32, "stable_charges": [2, 0, -1, -2], "transition_levels": [{"charges": "+2/0", "above_valence_band_eV": 3.94, "below_conduction_band_eV": 2.38}, {"charges": "0/-1", "above_valence_band_eV": 5.53, "below_conduction_band_eV": 0.79}, {"charges": "-1/-2", "above_valence_band_eV": 5.81, "below_conduction_band_eV": 0.5}], "formation_energy_with_fermi_level_at_valence_band_top_eV": {"+2": -6.26, "+1": -1.68, "0": 1.62, "-1": 7.15, "-2": 12.96}, "formation_energy_with_fermi_level_in_mid_gap_eV": 0.06, "growth_for_these_energies": {"favours_the_defect": "most", "chemical_potentials_from_elements_at_0_K_eV": {"O": -4.65}, "in_equilibrium_with": ["the phases into which the crystal would decompose, in its place", "elemental Si", "solid HfO₂ from the Materials Project"]}, "opposite_growth": {"chemical_potentials_from_elements_at_0_K_eV": {"O": -1.1}, "in_equilibrium_with": ["the phases into which the crystal would decompose, in its place", "O₂ gas at 1000 K and 1 bar"], "adds_to_formation_energy_eV": 3.55}, "unpaired_electrons": {"+2": 0, "0": 0, "-1": 1, "-2": 0}, "capture_of_a_carrier": {"charge_before": -1, "captures": "hole", "zero_phonon_line_eV": 5.53, "relaxation_energy_eV": 0.82, "mean_phonon_energy_meV": 65, "huang_rhys_factor": 12.7, "classical_barrier_to_nonradiative_capture_eV": 6.75, "emission_peak_if_radiative_eV": 4.71, "emission_width_at_300_K_eV": 0.59}}, "ground_state": {"method": "r²SCAN", "program": "our DFT code", "energy_above_hull_meV_per_atom": 58, "magnetic_order": "none"}, "notes_on_the_results": {"notes": ["Charges from +2 to −2 were calculated, in a supercell of 96 atoms whose images lie 9.9 Å apart. There, at one mean-value k-point, away from Γ, VASP relaxed ten defect structures with PBEsol, and then, with r²SCAN, the best at each charge that the defect held. A relaxation stops, often at its first step in the second functional, once it is predicted to gain under 4 meV more in the first or 8 meV in the second, and that gain is counted. One that runs out of steps may have up to 50 meV left. The size correction (after Kumagai and Oba) uses a static permittivity of 15 to 22 by axis. Of two sites it is on the one that is lowest at a charge of +2, by 0.64 eV in PBEsol. Its other charges were started only there, and on another site its levels may differ.", "Aligned by the mean electrostatic potential, HSE06's valence-band top lies 0.74 eV below r²SCAN's, and its conduction-band bottom 0.46 eV above r²SCAN's, whose gap is 5.11 eV with the supercell's settings. These values leave out spin–orbit coupling, which hardly changes the ground state's gap. Unless it is said below, a deep level stays put while those edges move, so its depth changes by that edge's shift.", "The level (+2/0) takes more than one electron at once (negative U), and there the charge +1 lies 0.64 eV higher.", "At a charge of +2, its nearest Si (at first 1.66 Å away) moves about 0.85 Å outwards. At a charge of 0, its nearest Si (at first 1.66 Å away) moves about 0.15 Å inwards. At a charge of −1, with one unpaired electron and 51% of the atoms' spin on one Hf, its nearest Si (at first 1.66 Å away) moves about 0.15 Å inwards. At a charge of −2, its nearest Si (at first 1.66 Å away) moves about 0.2 Å inwards.", "These energies put the crystal 58 meV per atom above its competing phases of other formulas, so it is taken as level with them, which narrows the chemical potentials' range or fixes them.", "At a charge of −1 the defect can capture a hole from the valence-band top, which frees 5.53 eV. The atoms then move, by 3.0 amu^½ Å in mass-weighted distance, and give 0.82 eV to phonons, so the emission peaks at 4.71 eV. Of that relaxation, 0.33 eV is the correction for the cell's size, mostly for the ions' polarisation beyond it. The motion and its forces are only those within the cell. By the forces that set off that motion, the phonons' mean energy is 65 meV, and so the Huang–Rhys factor is 13. That makes the band 0.54 eV wide at half its height in the cold, and 0.59 eV at 300 K. The two states' parabolas cross 6.8 eV up, which is the classical barrier to capture without light. Any error in HSE06's gap passes into these energies. Stiff modes rule the phonons' mean energy, so the Huang–Rhys factor is a lower bound. The hole is taken from its band's edge, though by this method it first traps itself in this crystal, by 0.67 eV, which would lower the zero-phonon line by as much. In our tests in GaN, this method's emission peaks were 0.15 to 0.9 eV too low.", "O₂ is taken as no richer than at 1000 K and 1 bar, and all else is at 0 K. With the Fermi level less than 3.13 eV above the valence-band top its energy is below zero, so it would form until it had pushed the Fermi level back. No growth is in equilibrium with so unstable a crystal. Its own atoms' chemical potentials are on average 0.06 eV higher than those that are used, and one element's may be several times that, which would shift the formation energies, but not the levels.", "By this method, the last electron at a charge of −2 is bound hardly more deeply, if at all, than one that traps itself in the perfect crystal, which gains 0.60 eV with its self-interaction avoided. So it may belong or pass to the host, and that charge may not be stable. HSE06 often makes so wide a gap too narrow, by a few tenths of an eV or, in the widest, by over 2 eV, so levels may lie further from one edge or both than is given, and one just inside the true gap may be missed. The edges' error also passes into the formation energies of charged states, and of those with a shallow or localised carrier."]}, "run_times": {"this_property": ["Our DFT code, HSE06 single point with band energies (12 atoms, 75 k-points, bands at 5 k-points): 48 s on 16 vCPUs (AMD EPYC).", "Our DFT code, r²SCAN single point with band energies (12 atoms, 147 k-points, bands at 4 k-points): 10 s on 4 vCPUs (AMD EPYC).", "Our DFT code, r²SCAN DFPT Γ-point phonons, permittivity and Born charges with their ground state (12 atoms, 75 k-points, further k-points of its own for the field's response): 17 s on 16 vCPUs (AMD EPYC).", "pydefect, finite-size charge corrections, 14 runs: 2 to 4 s each on 4 vCPUs, summing to 31 s.", "Its runs, timed or not, include those on the perfect crystal, and any on an element, but not those behind its hull of competing phases."]}}